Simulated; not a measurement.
{"formula": "NiPd3Ga4", "space_group": "R3", "property": "orbital make-up of the electronic states", "method": {"name": "r²SCAN, with Löwdin's projections of the states", "program": "our DFT code", "known_error": "In our tests on 61 crystals, our DFT code and VASP agreed within 0.05 eV on a centre and 1 point on a share nine times in ten, but another choice of orbitals often changes a share by 10 to 60% of itself, and typically moves a centre by 0.1 eV, or by 0.3 for an early metal's d and 0.7 for a metal's p."}, "notes": ["Our DFT code projects the states on free atoms' orbitals, made orthogonal by Löwdin's method, and our own script averages over energy, so counts and shares are approximate.", "A shell's centre is the mean energy of the middle 80% of its filled states, over all its element's atoms, and its marks are the means around their 10% and 90% points. Its count includes its share of the bonds, so a formally empty shell has one too.", "Energies are from the Fermi level, and states are counted down to −12 eV, or −17 for Ga 4s and Ga 4p. A shell may have gaps between its marks, so its centre is a mean and needn't be a level. Weight in a distant band can pull a mark far out, and the centre too.", "Densities of states are of both spins, and are converged to about 5%, except beside narrow peaks and in dips. Those at the Fermi level are averaged over about 0.1 eV, so beside a steep edge they take in its tail.", "The rest of the states lies in shells that aren't named, such as most elements' outer s, or in no orbital, as between the atoms. Most metals' empty p shells aren't projected on, so their neighbours' counts and shares take in part of that weight."], "values": {"filled_shells": {"Ni 3d": {"electrons_per_atom": 8.9, "centre_eV": -1.67, "lower_mark_eV": -3.1, "upper_mark_eV": -0.8}, "Pd 4d": {"electrons_per_atom": 9.3, "centre_eV": -3.61, "lower_mark_eV": -5.5, "upper_mark_eV": -1.8}, "Ga 4s": {"electrons_per_atom": 1.1, "centre_eV": -6.84, "lower_mark_eV": -9.8, "upper_mark_eV": -1.6}, "Ga 4p": {"electrons_per_atom": 2.1, "centre_eV": -3.98, "lower_mark_eV": -8.3, "upper_mark_eV": -0.7}}, "states_at_the_fermi_level_per_eV_per_atom": 0.28, "mean_states_per_eV_per_atom_in_ranges_from_the_fermi_level": {"−1.5 to 0 eV": 0.64, "−0.3 to 0 eV": 0.42, "0 to 0.3 eV": 0.19, "0 to 1.5 eV": 0.22}, "shares_at_the_fermi_level_percent": {"Ga 4p": 39, "Ni 3d": 22, "Pd 4d": 21, "Ga 4s": 11, "the rest": 7}, "states_at_the_fermi_level_per_eV_per_atom_of_its_element": {"Ni 3d": 0.49, "Pd 4d": 0.16, "Ga 4s": 0.063, "Ga 4p": 0.22}}, "structure": {"cell": {"a": 6.884, "c": 8.288}, "sites": [["Ni", "3a", 0, 0, 0], ["Pd", "9b", 0.0215, 0.2609, 0.4765], ["Ga", "3a", 0, 0, 0.7076], ["Ga", "9b", 0.1037, 0.7149, 0.9039]], "relaxed_in": "r²SCAN", "starting_structure": "a calculated one from the Open Quantum Materials Database"}, "ground_state": {"method": "r²SCAN", "program": "our DFT code", "energy_above_hull_meV_per_atom": 27, "magnetic_order": "none"}, "notes_on_the_results": {"notes": ["Within 1.5 eV of the Fermi level the density of states, per eV and atom and averaged over about 0.1 eV, is highest (1.44) at the lower end of that range. Within 1.5 eV of the Fermi level it is lowest (0.13) at +0.40 eV."]}, "run_times": {"this_property": ["Our DFT code, r²SCAN single point with density of states (8 atoms, 8×8×8 k-mesh, 14×14×14 k-mesh for the density of states): 46 s on 16 vCPUs (AMD EPYC)."]}}